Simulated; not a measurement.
{"formula": "Mn2PdPt5", "space_group": "Pbam", "property": "relaxed structure and formation energy", "method": {"name": "r²SCAN", "program": "our DFT code", "known_error": "On magnetic metals in our tests, it missed measured formation enthalpies by 0.08 eV per atom and volumes by 2% on average. Its competing phases and elements may have used any of our builds. Put on one zero, their energies agreed within 0.13 meV per atom in nine of ten, but about one magnetic run in fifty ended in another state."}, "notes": ["A learned potential took the relaxation's first steps, and DFT finished it. No distortion of lower symmetry was looked for, except any that an order of spins or orbitals brings, so the crystal may be unstable against one.", "The values with spin–orbit coupling rest on a further run, with no atom moved and the spins started along c. All the others leave it out. In our tests on six compounds, our DFT code and VASP differed by 0.01 eV per atom on average in the coupling's effect on the formation energy.", "The hull is built from a list of measured and predicted phases of these elements, in the same method. Most of those were relaxed by a learned potential and then loosely by DFT, which in a few left the potential's cell as it was.", "In our tests the cohesive energies of 22 transition metals missed by 0.4 eV per atom on average, and a compound carries its elements' errors in proportion.", "The states at the Fermi level are averaged over about 0.1 eV.", "A label such as Pt1 counts that element's sites, in the structure's order.", "The formation energy is relative to antiferromagnetic δ-Mn (lower in r²SCAN than its usual form), fcc Pd (ferromagnetic in r²SCAN, unlike the real metal; the moments lower that metal by about 10 meV per Pd atom) and fcc Pt.", "Our list of phases has no other structure of this formula, so none was compared.", "r²SCAN can give a metal moments that are too large, or that the real one lacks, and can choose the wrong order."], "structure": {"cell": {"a": 5.525, "b": 11.045, "c": 3.908}, "sites": [["Mn", "4g", 0.2476, 0.1247, 0], ["Pd", "2b", 0, 0, 0.5], ["Pt", "2d", 0, 0.5, 0.5], ["Pt", "4g", 0.2478, 0.3746, 0], ["Pt", "4h", 0.0048, 0.7495, 0.5]], "relaxed_in": "r²SCAN", "before_relaxation": {"source": "a calculated one from the Alexandria database", "space_group": "Pbam", "cell": {"a": 5.574, "b": 11.143, "c": 3.901}, "sites": [["Mn", "4g", 0.2491, 0.1247, 0], ["Pd", "2b", 0, 0, 0.5], ["Pt", "2d", 0, 0.5, 0.5], ["Pt", "4g", 0.2482, 0.3743, 0], ["Pt", "4h", 0.0033, 0.7498, 0.5]]}}, "values": {"formation_energy_eV_per_atom": -0.491, "energy_above_hull_meV_per_atom": 0, "cohesive_energy_eV_per_atom": 5.36, "band_gap_eV": 0.0, "states_at_fermi_level_per_eV_per_atom": 0.75, "unenhanced_sommerfeld_coefficient_mJ_per_K2_per_mol_of_atoms": 1.76, "density_g_per_cm3": 16.6, "volume_Å3_per_atom": 14.91, "magnetic_order": "ferromagnetic", "kind_of_order_is_decided_in_this_method": true, "net_moment_μB_per_formula_unit": 9.29, "formation_energy_with_spin_orbit_eV_per_atom": -0.474, "band_gap_with_spin_orbit_eV": 0.0, "states_at_fermi_level_with_spin_orbit_per_eV_per_atom": 0.78, "dimensions_of_bonding": 3, "is_polar": false, "nearest_neighbours_Å": {"Mn–Pd": 2.75, "Mn–Pt": 2.76, "Pt–Pt": 2.76}, "neighbours": {"Mn": "2 Pd at 2.75 Å and 10 Pt (6 at 2.76 and 4 at 2.77 Å) [cuboctahedron]", "Pd": "4 Mn at 2.75 Å and 8 Pt (2 at 2.76 and 6 at 2.77 Å) [cuboctahedron]", "Pt1": "6 Pt at 2.76 Å, 2 Pd at 2.76 Å and 4 Mn at 2.77 Å [cuboctahedron]", "Pt2": "6 Pt (4 at 2.76 and 2 at 2.77 Å), 4 Mn at 2.76 Å and 2 Pd at 2.77 Å [cuboctahedron]", "Pt3": "4 Mn (2 at 2.76 and 2 at 2.77 Å), 7 Pt (5 at 2.76 and 2 at 2.77 Å) and 1 Pd at 2.77 Å [cuboctahedron]"}, "shortest_distances_of_other_pairs_Å": {"Mn–Mn": 3.88, "Pd–Pd": 3.91}, "lowest_mixture_of_other_formulas": [{"formula": "MnPt3", "space_group": "Pm-3m", "share_of_atoms": 0.5, "formation_energy_eV_per_atom": -0.515, "structure_is_from": "the Materials Project"}, {"formula": "MnPdPt2", "space_group": "P4/mmm", "share_of_atoms": 0.5, "formation_energy_eV_per_atom": -0.466, "structure_is_from": "Alexandria"}], "energy_above_that_mixture_meV_per_atom": -1}, "notes_on_the_results": {"notes": ["The relaxed crystal is itself among the listed phases, one from Alexandria."]}, "run_times": {"relaxation_and_ground_state": ["The learned potential PET-OMat, first guess at the structure, which DFT may not use (16 atoms): 9 s on 4 vCPUs (AMD EPYC).", "Our DFT code, r²SCAN single point (16 atoms, 32 k-points, spin-polarised): 37 s on 4 vCPUs (Intel Xeon).", "Our DFT code, r²SCAN single point, 23 runs (spin-polarised): from 13 s (16 atoms, 160 k-points, light settings) to 2.3 min (64 atoms, 112 k-points) on 16 vCPUs, summing to 14 min.", "Our DFT code, r²SCAN relaxation, 6 runs (spin-polarised, 4 steps): from 24 s (16 atoms, 180 k-points) to 3.5 min (64 atoms, 112 k-points) on 16 vCPUs (AMD EPYC), summing to 9.3 min.", "Our DFT code, r²SCAN single point with band energies (16 atoms, 448 k-points, bands at 183 k-points, spin-polarised): 3.0 min on 16 vCPUs (Intel Xeon).", "Our DFT code, r²SCAN single point with density of states (16 atoms, 108 k-points, 864-point k-mesh for the density of states, spin-polarised): 38 s on 16 vCPUs (AMD EPYC).", "Our DFT code, r²SCAN+SOC single point with density of states (16 atoms, 108 k-points, 864-point k-mesh for the density of states): 2.5 min on 16 vCPUs (Intel Xeon).", "Together these used 7.8 vCPU-hours."]}}